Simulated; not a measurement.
{"formula": "Na2PtO2", "space_group": "Immm", "property": "band gap", "method": {"name": "HSE06, without phonons or spin–orbit coupling, but for the values that name the coupling", "program": "dft", "known_error": "We have no test on such crystals, and in our tests on nine compounds of Pd, Pt or Ir without moments, none an oxide, fluoride or chloride, HSE06 missed the measured gap by 0.3 eV on average, either way."}, "notes": ["If this gap lies between the filled and the empty d levels of Pt, excitations within that shell can absorb light far below it.", "HSE06's band edges were sought on its k-mesh, at points where the ground state's bands lie at or near their edges, and where its own levels pointed to a narrower gap. So a place that symmetry doesn't fix is usually taken from those bands, and is only rough.", "The change that spin–orbit coupling makes to the gap is from HSE06 made self-consistent with it.", "Coordinates of k are in the reciprocal axes of the conventional cell."], "structure": {"cell": {"a": 3.138, "b": 4.571, "c": 9.428}, "sites": [["Na", "4i", 0, 0, 0.3237], ["Pt", "2a", 0, 0, 0], ["O", "4j", 0.5, 0, 0.1401]], "relaxed_in": "r²SCAN", "starting_structure": "a measured one from the Crystallography Open Database"}, "values": {"band_gap_eV": 3.08, "gap_type": "indirect", "valence_top_at": "zone-boundary point k = (0, 0, 1)", "conduction_bottom_at": "near k = (0, 0.46, 0)", "least_direct_gap_eV": 3.26, "least_direct_gap_at": "near k = (0, 0.46, 0)", "band_gap_with_spin_orbit_eV": 2.99, "least_direct_gap_with_spin_orbit_eV": 3.14}, "ground_state": {"method": "r²SCAN", "program": "dft", "energy_above_hull_meV_per_atom": 0, "band_gap_eV": 1.98, "band_gap_with_spin_orbit_eV": 1.99, "magnetic_order": "none"}, "run_times": {"this_property": ["HSE06 single point with band energies, 2 runs (5 atoms): 6 s (48 k-points, bands at 2 k-points) and 8 s (135 k-points, bands at 10 k-points) on 16 vCPUs (AMD EPYC).", "HSE06+SOC single point with band energies (5 atoms, 48 k-points, bands at 2 k-points): 24 s on 16 vCPUs (AMD EPYC).", "Together these used 10 vCPU-minutes."]}}